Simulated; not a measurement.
{"formula": "Ni5SiB", "space_group": "P4/mmm", "property": "magnetic moments under pressure", "method": {"name": "r²SCAN, from cells of slightly less and more volume with the shape and atoms relaxed, at 0 K", "program": "dft", "known_error": "In our tests of r²SCAN on three strongly magnetic metals, the net moment's fall with pressure was within 12% of the measured one in two of them, but three times too small in YFe₂, and in 29 crystals whose d ln m/d ln V was 1 or more, another meta-GGA found no magnetic order in half, and typically differed by a factor of two in the rest."}, "caution": "The crystal's structure or ground state is in some doubt; see the notes after the results.", "structure": {"cell": {"a": 3.43, "c": 5.902}, "sites": [["Ni", "1a", 0, 0, 0], ["Ni", "4i", 0, 0.5, 0.2968], ["Si", "1c", 0.5, 0.5, 0], ["B", "1b", 0, 0, 0.5]], "relaxed_in": "r²SCAN", "starting_structure": "a calculated one from the Alexandria database"}, "values": {"log_moment_slope_with_log_volume": 6.62, "hydrostatic_bulk_modulus_GPa": 242}, "ground_state": {"method": "r²SCAN", "program": "dft", "energy_above_hull_meV_per_atom": 30, "magnetic_order": "ferromagnetic", "kind_of_order_is_decided_in_this_method": false}, "notes_on_the_results": {"notes": ["With 2% less and more volume (steps of 0.02 in ln V), and the shape and atoms relaxed, in the same magnetic order, the pressure changes by +5.07 and −4.63 GPa, which is a bulk modulus of 242 GPa. Each 1% of volume changes a by 0.34% and c by 0.31%.", "The integral of the spin density's size, which is 0.08 μB per atom, changes by −14.73% when squeezed and by +11.75% when stretched, so d ln m/d ln V is 6.62. The net moment changes by −0.059 and +0.046 μB per formula unit.", "The remaining notes are on the crystal's structure and ground state.", "The magnetic order is undecided, since the lowest states are too close to rank with confidence. DFT often gives a metal weak moments that the real one lacks, so this one's may not be real."]}, "run_times": {"this_property": ["r²SCAN relaxation in a fixed cell, 5 runs (7 atoms, 1,176 k-points, spin-polarised): from 11 s (1 step) to 17 s (3 steps) on 16 vCPUs (AMD EPYC), summing to 67 s."]}}